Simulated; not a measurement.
{"film": "amorphous InGaZnO₄ (cooled at 270 K/ps)", "defect": "an added O₂ molecule", "series": "O₂ molecules in amorphous InGaZnO₄ (cooled at 270 K/ps), from site to site", "method": "Plane-wave PAW DFT in our DFT code, at the one k-point (¼, ¼, ¼) and at the film's own fixed lattice. r²SCAN found the structures, with the middle of a smooth cutoff at 330 eV in the searches and then at 540 eV. HSE06, DD-PBE0 and HISS are single points at those structures, at 510 eV. DD-PBE0 has 1/ε∞ = 0.279 of exact exchange, by the film's calculated ε∞, and HISS is a double range-separated hybrid. An even number of electrons was relaxed without spin, and then tested for a lower magnetic state in r²SCAN, but not in the hybrids. \"HSE06, relaxed\" is no single point, but has each structure converged again in HSE06. At each charge DFT relaxed starting structures about the site. Where a first round of those gave a form of the wanted sort, with an even number of electrons, a learned potential proposed more. The lowest form of that sort was taken, which needn't be the lowest in the cell. Where hops were searched, it then settled, step by step, into any lower minimum that it reaches with its charge kept, either over less than 0.2 eV or, if that minimum is no hop away, by a way no higher than its lowest hop. The film wasn't annealed about it. The two added O stay bonded: as a molecule at 0, a superoxide at −1 and a peroxide at −2. Unlike other even forms, the molecule was relaxed with spin, as a triplet, and has to keep at least 1.4 of its spin of 2 on its own atoms. Two separate added O may lie lower, and so may the charge −4, as two oxide ions. The first starts lay within about 3.5 Å of the chosen O, and were followed wherever they relaxed to. No dispersion correction was added, which would lower a molecule's energy in the film. Its turning and rattling are treated as harmonic vibrations, which is crude in a wide void. A formation energy has the Fermi level at the same method's conduction edge, counts O from ½O₂ at rest, and has Kumagai and Oba's correction for a charge's images. A level (q/q′) is the Fermi level at which those charges' lowest forms tie. Unless they say otherwise, levels are counted from the same method's conduction edge in the perfect cell, with its atoms at rest, so a positive one is in the band. The valence edge is that cell's highest filled level, and a level under it means that the holes would rather be in the band. Two charges' forms may lie at different places, and what is calculated from both then includes the energy of that move. The edges are from a 2×2×2 mesh through Γ. Electrons that spread over more than a quarter of the atoms are the band's, and give no value. Atoms' charges and spins, lengths and harmonic wavenumbers are r²SCAN's, the last with all but the defect's own atoms held. A free energy adds the ideal gases, those atoms' modes and an O₂'s spin states, less the chosen O's three modes for each O of the film that those atoms include or replace, and no other change in the film's vibrations or edges. To see whether the glass itself had relaxed, each of r²SCAN's forms was undone and relaxed, which can miss a gain. A form one hop away wasn't, and may include one. It's the end of a hop that was recorded, and others may end lower. In, Ga and Zn count as bonded to O, F or N within 2.65, 2.35 and 2.5 Å, and to Cl within 0.35 more. Two anions are bonded within 2.1 Å, or 2.3 with Cl. A metal's count of O leaves out an added O₂. Its bond to O is broken or made if it passes that length by 0.15 Å on both sides. Coordinates are in Å from the middle of the defect's anions, or from the O that has most of a lone hole, as are a form's distances to the chosen site and to other forms. The film's change leaves out any atom that is added or taken out, with its bonds.", "film's_making": "The film is modelled by 8 cubic, periodic and stoichiometric cells of 168 atoms, with no surface and no hydrogen of their own. A learned potential cooled each from a melt, at 270 K/ps from 1,900 to 700 K, at no pressure. r²SCAN relaxed the cells to zero pressure, though a cube keeps a shear stress of about 1 GPa, and aged them: it put a vacancy (neutral, and +2) or a proton at each O, or a hydride beside each metal atom, relaxed, undid that and relaxed again, and kept any form that was over 0.04 eV lower with no O–O or metal–metal bond. A wider search can still find lower ones. A sputtered or ALD film isn't made so, and its structure may differ.", "known_errors": "At 30 sites of ten such defects in three compositions, r²SCAN's search was repeated with up to twice the starts and other random shakes. Of their 55 forms, 51 kept their energy within 0.05 eV. The other four differed by 0.3 to 0.5 eV (20 to 35% of r²SCAN's mean gap), two each way, so a search can miss a lower form. In cells four times as large, relaxed again in r²SCAN at the lower cutoff and with no new search, 55 formation energies moved by 0.13 eV, and 39 levels by 0.12 (root mean squares; both about 9% of that gap). Those of charged added O, of two holes and of two trapped electrons moved by up to 0.5. At the same structures, 16 r²SCAN levels differed in VASP by 0.04 eV, and 47 formation energies by 0.08 (root mean squares; 3 and 6% of that gap). From each method's conduction edge, 27 two-electron levels of added O, and of N, F or Cl in an O's place, lay on average 0.60 eV higher in r²SCAN than in the RPA with G₀W₀'s edge, and 0.42 higher in HSE06 (20 and 14% of G₀W₀'s gap). DD-PBE0's and HISS's differed from the RPA's by 2 and 4% of it (root mean squares).", "lab_check": "No energy or level of this defect in an amorphous film was compared with a measurement, so those and their trends with composition are unchecked. We found no sound measured energy of a peroxide of In, Ga or Zn. In crystals, the enthalpies of making Li₂O₂, SrO₂ and BaO₂ from their metals' oxides and O₂ were compared with measured ones, at 298 K and with r²SCAN's harmonic modes. HSE06's were too high by 0.29 eV for each added O (a root mean square; 49% of their size), which misses our bar of 0.2 eV, DD-PBE0's by 49%, HISS's by 41% and r²SCAN's by 27%. HSE06's changes between metals were off by 17% of the measured changes, within our bar of 50%. HSE06's gap of amorphous InGaZnO₄ is 21% under measured ones, and DD-PBE0's and HISS's are 8 to 9% over.", "cell": {"atoms": "In24 Ga24 Zn24 O96", "side_Å": 12.87, "film's_density_g/cm³": 5.75}, "site": "cell 4, site 151, an O that was chosen beside its cell's widest void", "cell's_gap_eV": {"r²SCAN": 1.23, "HSE06": 2.37, "DD-PBE0": 3.34, "HISS": 3.25, "HSE06, relaxed": 2.43}, "calculated_static_permittivity_in_the_correction": 12.3, "charges": [{"charge": "0", "starting_structures": "28, of which 2 shared their charge with a band, or had another spin on the molecule", "it_is": "a triplet O₂ molecule", "bonds": ["O–O at 1.213 Å"], "its_anions": [{"atom": "O", "its_metals_(and_how_many_O_each_has)": "none", "Bader_charge_e": -0.11, "spin": 0.86}, {"atom": "O", "its_metals_(and_how_many_O_each_has)": "none", "Bader_charge_e": 0.0, "spin": 0.96}], "from_the_chosen_site_Å": 2.52, "film's_change": {"furthest_move": "Zn by 0.78 Å", "move_over_0.5_Å": "1 Zn and 2 O", "bonds_broken": "1 In–O and 2 Zn–O", "bonds_made": "3 Zn–O"}, "atoms_within_3.5_Å_xyz": "O 0.25 0.03 0.55; O -0.25 -0.03 -0.55; O -2.46 1.05 0.64; Zn 1.96 -1.83 0.67; O 2.68 -0.68 -0.79; O 2.07 1.95 0.79; O 0.10 2.41 -1.75; In -1.42 0.30 2.63; O -1.96 -1.52 1.74; O 0.57 -3.03 -0.06; Zn 1.61 -1.01 -2.54; O -0.20 -1.80 -2.71; Ga -3.15 -0.70 0.56; Ga -0.71 -3.00 -1.43", "its_own_atoms'_wavenumbers_cm⁻¹": [1521, 231, 174, 144, 127, 95], "formation_energy_eV": {"r²SCAN": 0.12, "HSE06": 0.51, "DD-PBE0": 0.48, "HISS": 0.37, "HSE06, relaxed": 0.49}, "to_add_for_a_free_energy_eV": {"against": "0.2 bar of O₂", "100 °C": 0.63}}, {"charge": "−1", "starting_structures": "14", "it_is": "a superoxide ion", "bonds": ["O–O at 1.340 Å"], "its_anions": [{"atom": "O", "its_metals_(and_how_many_O_each_has)": "Zn at 2.13 Å (3 O), Zn at 2.30 Å (3 O)", "Bader_charge_e": -0.36, "spin": 0.49}, {"atom": "O", "its_metals_(and_how_many_O_each_has)": "In at 2.22 Å (5 O), In at 2.38 Å (4 O)", "Bader_charge_e": -0.49, "spin": 0.32}], "from_the_chosen_site_Å": 3.23, "film's_change": {"furthest_move": "O by 2.32 Å", "move_over_0.5_Å": "4 O, 3 Zn and 2 In", "bonds_broken": "3 In–O and 3 Zn–O", "bonds_made": "3 In–O, 1 Ga–O and 2 Zn–O"}, "atoms_within_3.5_Å_xyz": "O 0.32 -0.38 -0.45; O -0.32 0.38 0.45; In 1.26 1.59 1.44; Zn 1.63 0.59 -1.80; O -2.13 -0.82 -1.39; In -1.49 2.21 -0.51; Zn 1.65 -2.25 -0.49; O 2.45 1.65 -0.36; O -1.19 1.45 -2.38; O 0.35 3.10 -0.07; O 2.03 -1.25 -2.12; O 2.07 0.00 2.52; Zn -2.14 0.95 2.35; O -3.06 1.33 0.48; O -1.97 -0.86 2.67", "its_own_atoms'_wavenumbers_cm⁻¹": [1073, 353, 311, 239, 228, 194], "formation_energy_eV": {"r²SCAN": -0.37, "HSE06": -0.2, "DD-PBE0": -0.67, "HISS": -0.9, "HSE06, relaxed": -0.26}, "of_which_the_images'_correction_in_r²SCAN_eV": 0.04, "to_add_for_a_free_energy_eV": {"against": "0.2 bar of O₂"}}, {"charge": "−2", "starting_structures": "49", "it_is": "a peroxide ion", "bonds": ["O–O at 1.484 Å"], "its_anions": [{"atom": "O", "its_metals_(and_how_many_O_each_has)": "Zn at 1.99 Å (3 O), Zn at 2.01 Å (3 O)", "Bader_charge_e": -0.69}, {"atom": "O", "its_metals_(and_how_many_O_each_has)": "In at 2.10 Å (5 O), In at 2.22 Å (4 O)", "Bader_charge_e": -0.71}], "from_the_chosen_site_Å": 3.23, "film's_change": {"furthest_move": "O by 2.42 Å", "move_over_0.5_Å": "5 O, 3 Zn and 1 In", "bonds_broken": "3 In–O and 3 Zn–O", "bonds_made": "2 In–O, 1 Ga–O and 2 Zn–O"}, "its_own_atoms'_wavenumbers_cm⁻¹": [854, 460, 446, 354, 314, 208], "highest_filled_Kohn–Sham_level,_where_it's_over_the_valence_edge_and_lies_at_the_defect,_from_the_conduction_edge_eV": {"r²SCAN": -0.63, "HSE06": -1.79, "DD-PBE0": -2.78, "HISS": -2.77, "HSE06, relaxed": -1.77}, "formation_energy_eV": {"r²SCAN": -0.96, "HSE06": -1.09, "DD-PBE0": -1.98, "HISS": -2.29, "HSE06, relaxed": -1.2}, "of_which_the_images'_correction_in_r²SCAN_eV": 0.32, "to_add_for_a_free_energy_eV": {"against": "0.2 bar of O₂"}}], "between_the_charges'_forms_in_r²SCAN_Å": {"0 and −1": 2.6, "0 and −2": 2.6, "−1 and −2": 0.1}, "levels_from_the_conduction_edge_eV": {"(0/−2)": {"r²SCAN": -0.54, "HSE06": -0.8, "DD-PBE0": -1.23, "HISS": -1.33, "HSE06, relaxed": -0.85}, "(0/−1)": {"r²SCAN": -0.48, "HSE06": -0.71, "DD-PBE0": -1.14, "HISS": -1.28, "HSE06, relaxed": -0.75}, "(−1/−2)": {"r²SCAN": -0.6, "HSE06": -0.89, "DD-PBE0": -1.31, "HISS": -1.39, "HSE06, relaxed": -0.94}}, "correlation_energy_U,_the_second_electron's_level_less_the_first's_eV": {"r²SCAN": -0.11, "HSE06": -0.18, "DD-PBE0": -0.17, "HISS": -0.11, "HSE06, relaxed": -0.19}, "stablest_of_these_charges_at_the_conduction_edge,_before_any_hop": {"r²SCAN": "−2", "HSE06": "−2", "DD-PBE0": "−2", "HISS": "−2", "HSE06, relaxed": "−2"}, "those_methods_agree_on_it": true, "notes": ["At charge −1, the film doesn't go back once the defect is undone, but in r²SCAN stays 0.17 eV over where it began.", "At charge −2, the film doesn't go back once the defect is undone, but in r²SCAN stays 0.17 eV over where it began."], "note_on_the_runs": "A run of rough relaxations has up to four, with the time of all and the steps of the longest.", "run_times": ["rough r²SCAN relaxations of a search, in our DFT code, 8 runs (168 to 170 atoms): 53 to 3,907 s each on 8 vCPUs (AMD EPYC, Intel Xeon).", "rough r²SCAN relaxations of a search, in our DFT code, 34 runs (168 to 170 atoms): 92 to 2,801 s each on 4 vCPUs (AMD EPYC, Intel Xeon).", "relaxations with a learned potential, and not DFT, 2 runs (170 atoms): 7 to 8 s each on one shared H100.", "r²SCAN relaxation and single point, in our DFT code (170 atoms): 523 s on 16 vCPUs (Intel Xeon).", "single points in HSE06, DD-PBE0, HISS, with the search for lower states, in our DFT code, 3 runs (170 atoms): 56 to 222 s each on one H100.", "HSE06 relaxation and single point, in our DFT code, 3 runs (170 atoms): 24 to 107 s each on one H100.", "r²SCAN force constants by finite differences, in our DFT code, 4 runs (168 to 170 atoms): 303 to 2,771 s each on 8 vCPUs (AMD EPYC, Intel Xeon).", "r²SCAN relaxation and single point, in our DFT code, 5 runs (168 to 170 atoms): 357 to 758 s each on 8 vCPUs (Intel Xeon).", "the molecule O₂ in each method, in our DFT code (2 atoms): 69 s on one H200.", "r²SCAN relaxation and single point, in our DFT code (168 atoms): 19 s on one H200.", "single points in HSE06, DD-PBE0, HISS, with the search for lower states, in our DFT code (168 atoms): 38 s on one H200.", "HSE06 relaxation and single point, in our DFT code (168 atoms): 20 s on one H200.", "single points in r²SCAN, HSE06, DD-PBE0, HISS, with the search for lower states, in our DFT code (168 atoms): 122 s on one H200.", "single points in HSE06, with the search for lower states, in our DFT code (168 atoms): 40 s on one H200."]}